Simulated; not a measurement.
{"formula": "TlHoS2", "space_group": "R-3m", "property": "lattice thermal conductivity", "of": {"temperature_K": 300}, "method": {"name": "the phonons' Boltzmann equation with three-phonon, four-phonon and isotope scattering, and wave-like tunnelling between branches, on forces from r²SCAN+rVV10", "program": "Our DFT code, phono3py 4.13 and FourPhonon 1.3, with our own scripts for the force constants", "known_error": "In our test of r²SCAN near 300 K on 44 crystals that are bonded in three dimensions, it lay typically 13% above single crystals' measured values and 50% above polycrystals', and one in ten was off by a factor of 2."}, "notes": ["The crystal is taken as perfectly ordered, and any mixing of its elements on one kind of site, as in a solid solution, would usually lower the conductivity, and greatly if their masses differ widely.", "The conductivity is a mean over directions, for the perfect lattice as it is at 0 K, whether or not that survives to this temperature.", "The force constants were fitted to the forces in 108 randomly displaced supercells, with Born charges found by perturbation theory in our DFT code with r²SCAN.", "The strongest bonds set the cubic forces' share, which says little of a loosely held atom.", "The carriers' medians are weighted by the heat that each mode carries, and that of the free path needn't be the product of the other two. These medians follow whichever modes still carry the heat, so more scattering can raise them.", "Branches are counted from the lowest at each wavevector.", "The phonons' mesh has 3,969 wavevectors, and a listed mode's share of the heat is that of all its equivalent wavevectors together. The modes nearest Γ also stand for the longer waves that the mesh misses, so their shares, and those of the lowest frequencies, depend on the mesh. The four-phonon rates are sampled at random, so the lifetime and share of a mode that is scattered mostly that way can be far off.", "Tunnelling between branches is in the conductivity, and is left out of the shares of the heat and of the medians.", "The grains' walls are taken to scatter every phonon. The values by axis within one grain have the bulk crystal's tunnelling.", "The 4f levels of Ho, which scatter phonons and hold heat in a real crystal, are left out.", "Wavevectors q are in the reciprocal axes of the conventional cell.", "The vibrations are calculated without spin–orbit coupling, which can shift them with such heavy atoms.", "Our tests of these vibrations against measurement had no crystal with a partly filled 4f shell in the core.", "The remaining notes are on the crystal's structure and ground state.", "Ho is calculated as trivalent, with its 4f electrons held in the core, so their moment and levels are left out. Its PAW file is pslibrary's, regenerated with an added f projector that was set by agreement with VASP.", "The gap in r²SCAN+rVV10 is typically 20 to 30% too narrow, by our tests.", "With spin–orbit coupling a gap in r²SCAN+rVV10 is usually too narrow, so it needn't be nearer the real one than the gap without.", "The ground state's values with spin–orbit coupling are our DFT code's without it, plus the changes that VASP finds in r²SCAN, since our DFT code can't add it with our PAW files that hold 4f electrons in the core."], "caution": "The crystal's structure or ground state is in some doubt; see the notes after the results.", "values": {"conductivity_W_per_m_K": 2.0, "conductivity_by_axis_W_per_m_K": {"a": 2.4, "b": 2.4, "c": 1.4}, "isotopically_pure_conductivity_W_per_m_K": 2.0, "conductivity_in_100_nm_grains_W_per_m_K": 1.6, "conductivity_by_axis_within_one_100_nm_grain_W_per_m_K": {"a": 2.0, "b": 2.0, "c": 0.89}, "frequency_below_which_heat_is_carried_in_100_nm_grains_cm-1": {"50%": 82, "90%": 193}, "percent_of_heat_by_the_lowest_three_branches_in_100_nm_grains": 31, "lattice_thermal_diffusivity_mm2_per_s": 1.3, "isochoric_heat_capacity_MJ_per_m3_K": 1.55, "heat_carriers": {"median_free_path_nm": 11, "median_speed_km_per_s": 1.8, "median_lifetime_ps": 6.2, "percent_of_heat_capacity_that_carries_half_the_heat": 3.3}, "frequency_below_which_heat_is_carried_cm-1": {"50%": 63, "90%": 129}, "percent_of_heat_by_frequency_cm-1": {"0 to 25": 26, "25 to 50": 15, "50 to 75": 15, "75 to 100": 20, "100 to 125": 14, "125 to 150": 3, "150 to 175": 0, "175 to 200": 1, "200 to 225": 4, "over 225": 3}, "percent_of_heat_by_branch": {"1": 14, "2": 12, "3": 15, "4": 10, "5": 20, "6": 21, "7 to 12": 8}, "modes_that_carry_the_most_heat": [{"branch": 3, "at": "q = (0, 0, 1/3)", "equivalent_wavevectors": 2, "frequency_cm-1": 18, "speed_km_per_s": 3.6, "lifetime_ps": 130, "percent_of_heat": 3.7}, {"branch": 1, "at": "q = (0, 1/21, 1/3)", "equivalent_wavevectors": 6, "frequency_cm-1": 14, "speed_km_per_s": 2.0, "lifetime_ps": 110, "percent_of_heat": 2.2}, {"branch": 3, "at": "q = (1/21, 0, 0)", "equivalent_wavevectors": 6, "frequency_cm-1": 17, "speed_km_per_s": 3.6, "lifetime_ps": 30, "percent_of_heat": 2.0}, {"branch": 2, "at": "q = (1/21, 0, 0)", "equivalent_wavevectors": 6, "frequency_cm-1": 10, "speed_km_per_s": 2.2, "lifetime_ps": 69, "percent_of_heat": 1.9}, {"branch": 3, "at": "q = (0, 1/21, 1/3)", "equivalent_wavevectors": 6, "frequency_cm-1": 23, "speed_km_per_s": 3.2, "lifetime_ps": 35, "percent_of_heat": 1.8}, {"branch": 2, "at": "q = (1/21, 0, 1/3)", "equivalent_wavevectors": 6, "frequency_cm-1": 14, "speed_km_per_s": 2.1, "lifetime_ps": 77, "percent_of_heat": 1.7}, {"branch": 2, "at": "q = (1/21, 1/21, 1/3)", "equivalent_wavevectors": 12, "frequency_cm-1": 19, "speed_km_per_s": 2.0, "lifetime_ps": 37, "percent_of_heat": 1.2}, {"branch": 3, "at": "q = (1/21, 0, 1/3)", "equivalent_wavevectors": 6, "frequency_cm-1": 25, "speed_km_per_s": 3.4, "lifetime_ps": 19, "percent_of_heat": 1.1}], "heat_capacity_weighted_anharmonic_linewidth_percent_of_frequency": 3.7, "that_linewidth_without_four_phonon_scattering_percent": 2.4, "cubic_forces_at_classical_thermal_displacements_percent_of_harmonic": 20, "four_phonon_percent_of_heat_carrying_phonons_scattering": 21, "tunnelling_percent_of_conductivity": 5}, "structure": {"cell": {"a": 3.963, "c": 22.383}, "sites": [["Tl", "3a", 0, 0, 0], ["Ho", "3b", 0, 0, 0.5], ["S", "6c", 0, 0, 0.233]], "relaxed_in": "r²SCAN+rVV10", "starting_structure": "a calculated one from the Materials Project"}, "ground_state": {"method": "r²SCAN+rVV10", "program": "our DFT code", "energy_above_hull_meV_per_atom": 0, "magnetic_order_without_4f_moments": "none"}, "notes_on_the_results": {"notes": ["The conductivity would be 33% higher without four-phonon scattering, and unchanged in the relaxation-time approximation.", "Our own correction for the longest sound waves, which phono3py's mesh samples poorly, gives 7% of the conductivity.", "Tunnelling isn't calculated again for the mean values without four-phonon scattering, with one isotope of each element and in grains, but is held at 0.09 W/(m K).", "By the fitted force constants, the lowest optical mode at Γ is 44 cm⁻¹, moving the atoms mostly perpendicular to c, with 53% of its kinetic energy on Tl and 38% on Ho; and the lowest mode of the waves that double the cell, at q = (0, 0, 3/2), is 32 cm⁻¹, moving the atoms mostly perpendicular to c, with 100% of its kinetic energy on Tl. Under 40 cm⁻¹ the fit can be off by tens of cm⁻¹, and can hide a weak instability.", "A separate calculation of its harmonic spectrum, by frozen waves, found no imaginary mode at its own wavevectors.", "The remaining notes are on the crystal's structure and ground state.", "The ground state's band edges weren't searched for again with spin–orbit coupling, so its gap with that may be too wide."]}, "run_times": {"this_property": ["Drawing of randomly displaced supercells: 1 s on 4 vCPUs (AMD EPYC).", "Our DFT code, r²SCAN+rVV10 single point, 60 runs: from 8 s (20 atoms, 20 k-points) to 23 s (32 atoms, 24 k-points) on 16 vCPUs (AMD EPYC), summing to 12 min.", "Our DFT code, r²SCAN+rVV10 single point, 52 runs: from 10 s (16 atoms, 2×2×2 k-mesh) to 26 s (24 atoms, 12 k-points) on 4 vCPUs (AMD EPYC), summing to 16 min.", "Our DFT code, r²SCAN DFPT permittivity and Born charges with their ground state (4 atoms, 196 k-points, 256-point k-mesh for the field's response in a reduced basis, 2,160-point k-mesh for the sum of the electric susceptibility): 2.9 min on 4 vCPUs (AMD EPYC).", "phono3py and FourPhonon, phonon Boltzmann transport with three-phonon scattering and randomly sampled four-phonon processes, after a fit of force constants to given forces (4 atoms, 3,969 three-phonon q-points): 2.8 min on 16 vCPUs (AMD EPYC).", "Together these used 5.3 vCPU-hours."]}}